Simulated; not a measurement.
{"formula": "BeAl2O4", "space_group": "Pnma", "property": "the elastic constants, and the bulk, shear and Young's moduli", "method": {"name": "small strains, starting from the crystal as relaxed in vdW-DF-cx", "program": "VASP 6.6.1", "run_in": "vdW-DF-cx", "as_run": ["VASP strained the relaxed crystal, in vdW-DF-cx."], "in_general": "The cell is strained slightly along each independent direction, its atoms are relaxed, and the elastic constants are read from the stresses, in the ground state's own method and magnetic order. The moduli are Hill's means for a dense polycrystal at 0 K. They say how a perfect crystal gives at first, and nothing of when it yields or breaks. Our DFT code, VASP or ABINIT gives the forces and stresses, and our own scripts fit the constants to them. Outside our DFT code they also relax the atoms, and they correct VASP's stress for its cutoff."}, "notes": ["VASP strained the relaxed crystal, in vdW-DF-cx."], "values": {"bulk_modulus_in_GPa": 221, "shear_modulus_in_GPa": 152, "Young's_modulus_in_GPa": 372}, "structure": {"cell": {"a": 9.446, "b": 5.5, "c": 4.447}, "sites": [["Be", "4c", 0.0926, 0.25, 0.4331], ["Al", "4a", 0, 0, 0], ["Al", "4c", 0.2726, 0.25, 0.9946], ["O", "4c", 0.0903, 0.25, 0.7867], ["O", "4c", 0.4331, 0.25, 0.2409], ["O", "8d", 0.1635, 0.0155, 0.2561]], "relaxed_in": "vdW-DF-cx", "starting_structure": "a measured one from the Crystallography Open Database"}, "notes_on_the_results": {"notes": ["Elastic constants in GPa (atoms relaxed under strains of about 1%, x along a and y in the plane of a and b): C₁₁ = 415, C₁₂ = 118, C₁₃ = 105, C₂₂ = 440, C₂₃ = 98.8, C₃₃ = 494, C₄₄ = 139, C₅₅ = 146, C₆₆ = 140.", "A polycrystal, by Hill's mean: bulk modulus 221 GPa, shear modulus 152 GPa, Young's modulus 372 GPa, Poisson's ratio 0.22."]}, "run_times": {"this_calculation": ["The learned potential PET-OMat, finite-difference Hessian to precondition DFT's relaxation, 6 runs (28 atoms): 13 to 16 s each on 4 vCPUs (AMD EPYC), summing to 85 s.", "VASP, vdW-DF-cx relaxation in a fixed cell for the elastic constants, 6 runs (28 atoms, 80 k-points, 3 steps): 2.5 to 4.8 min each on 32 vCPUs, summing to 22 min.", "Together these used 12 vCPU-hours."]}}